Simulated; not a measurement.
{"formula": "V3NiIr2", "space_group": "Cmmm", "property": "orbital make-up of the electronic states", "method": {"name": "r²SCAN, with Löwdin's projections of the states", "program": "our DFT code", "known_error": "In our tests on 61 crystals, our DFT code and VASP agreed within 0.05 eV on a centre and 1 point on a share nine times in ten, but another choice of orbitals often changes a share by 10 to 60% of itself, and typically moves a centre by 0.1 eV, or by 0.3 for an early metal's d and 0.7 for a metal's p."}, "notes": ["Our DFT code projects the states on free atoms' orbitals, made orthogonal by Löwdin's method, and our own script averages over energy, so counts and shares are approximate.", "A shell's centre is the mean energy of the middle 80% of its filled states, over all its element's atoms, and its marks are the means around their 10% and 90% points. Its count includes its share of the bonds, so a formally empty shell has one too.", "Energies are from the Fermi level, and states are counted down to −12 eV, or −17 for V 3d. A shell may have gaps between its marks, so its centre is a mean and needn't be a level. Weight in a distant band can pull a mark far out, and the centre too.", "Densities of states are of both spins, and are converged to about 5%, except beside narrow peaks and in dips. Those at the Fermi level are averaged over about 0.1 eV, so beside a steep edge they take in its tail.", "The rest of the states lies in shells that aren't named, such as most elements' outer s, or in no orbital, as between the atoms. Most metals' empty p shells aren't projected on, so their neighbours' counts and shares take in part of that weight.", "These states are calculated without spin–orbit coupling, which would split Ir 5d."], "caution": "The crystal's structure or ground state is in some doubt; see the notes after the results.", "structure": {"cell": {"a": 3.776, "b": 11.245, "c": 3.679}, "sites": [["V", "2a", 0, 0, 0], ["V", "4i", 0, 0.3373, 0], ["Ni", "2c", 0.5, 0, 0.5], ["Ir", "4j", 0, 0.1616, 0.5]], "relaxed_in": "r²SCAN", "starting_structure": "a calculated one from the Alexandria database"}, "values": {"filled_shells": {"V 3d": {"electrons_per_atom": 3.9, "centre_eV": -2.06, "lower_mark_eV": -5.0, "upper_mark_eV": -0.3}, "Ni 3d": {"electrons_per_atom": 8.8, "centre_eV": -2.25, "lower_mark_eV": -4.0, "upper_mark_eV": -0.9}, "Ir 5d": {"electrons_per_atom": 7.9, "centre_eV": -3.64, "lower_mark_eV": -5.4, "upper_mark_eV": -1.3}}, "states_at_the_fermi_level_per_eV_per_atom": 0.85, "mean_states_per_eV_per_atom_in_ranges_from_the_fermi_level": {"−1.5 to 0 eV": 1.14, "−0.3 to 0 eV": 0.9, "0 to 0.3 eV": 0.68, "0 to 1.5 eV": 0.95}, "shares_at_the_fermi_level_percent": {"V 3d": 68, "Ir 5d": 14, "Ni 3d": 8, "the rest": 10}, "states_at_the_fermi_level_per_eV_per_atom_of_its_element": {"V 3d": 1.15, "Ni 3d": 0.41, "Ir 5d": 0.35}}, "ground_state": {"method": "r²SCAN", "program": "our DFT code", "energy_above_hull_meV_per_atom": 48, "magnetic_order": "antiferromagnetic"}, "notes_on_the_results": {"notes": ["Within 1.5 eV of the Fermi level the density of states, per eV and atom and averaged over about 0.1 eV, is highest (1.52) at −0.80 eV. It stays above half of that from −2.43 to +0.08 eV, which reaches beyond those 1.5 eV. Within 1.5 eV of the Fermi level it is lowest (0.63) at +0.25 eV.", "The remaining notes are on the crystal's structure and ground state.", "DFT often gives a metal weak moments that the real one lacks, so this one's may not be real."]}, "run_times": {"this_property": ["Our DFT code, r²SCAN single point with density of states (6 atoms, 10×10×10 k-mesh, 18×18×18 k-mesh for the density of states, spin-polarised): 1.8 min on 16 vCPUs (AMD EPYC)."]}}